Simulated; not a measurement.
{"formula": "Rb2LiEuBr6", "space_group": "Fm-3m", "property": "relaxed structure and formation energy", "method": {"name": "r²SCAN+rVV10", "program": "dft"}, "notes": ["A learned potential took the relaxation's first steps, and DFT finished it. No distortion of lower symmetry was looked for, except any that an order of spins or orbitals brings, so the crystal may be unstable against one.", "The hull is built from a list of measured and predicted phases of these elements, in the same method. Most of those were relaxed by a learned potential and then loosely by DFT, which in a few left the potential's cell as it was.", "Our list of phases has no other structure of this formula, so none was compared.", "r²SCAN puts Eu's filled 4f levels too high, which narrows the gap of a compound of divalent Eu or closes it, and its volume can be 5% too small. It also binds trivalent Eu too weakly, by about 0.6 eV for each Eu atom beyond its usual error, in our test against measurement.", "Its gap is called direct or indirect in the zone of the magnetic cell, which is twice as large as the crystal's primitive cell and folds its bands.", "Beside the open 4f shell of trivalent Ce, Eu or Yb, the gap in r²SCAN+rVV10 usually opens at the 4f levels, and was 4 to 8 times too narrow in our tests on five oxides.", "r²SCAN+rVV10 can choose the wrong magnetic order, or give one to a crystal that really has none."], "caution": "Some of these results are doubtful; see the notes after them.", "values": {"formation_energy_eV_per_atom": -1.89, "energy_above_hull_meV_per_atom": 38, "cohesive_energy_eV_per_atom": 3.35, "band_gap_eV": 0.18, "gap_is_direct": false, "least_direct_gap_eV": 0.24, "density_g_per_cm3": 4.1, "volume_Å3_per_atom": 32.81, "magnetic_order": "antiferromagnetic", "kind_of_order_is_decided_in_this_method": false, "net_moment_μB_per_formula_unit": 0.0, "dimensions_of_bonding": 3, "is_polar": false, "nearest_neighbours_Å": {"Li–Br": 2.66, "Eu–Br": 2.81, "Rb–Br": 3.87}, "neighbours": {"Rb": "12 Br at 3.87 Å [RbBr₁₂ cuboctahedron]", "Li": "6 Br at 2.66 Å [LiBr₆ octahedron]", "Eu": "6 Br at 2.81 Å [EuBr₆ octahedron]", "Br": "1 Li at 2.66 Å, 1 Eu at 2.81 Å and 4 Rb at 3.87 Å"}, "lowest_mixture_of_other_formulas": [{"formula": "Rb2EuBr5", "space_group": "Pnma", "share_of_atoms": 0.8, "formation_energy_eV_per_atom": -1.977, "structure_is_by_analogy": true}, {"formula": "LiBr", "space_group": "Fm-3m", "share_of_atoms": 0.2, "formation_energy_eV_per_atom": -1.736, "structure_is_from": "the Materials Project"}], "energy_above_that_mixture_meV_per_atom": 38}, "structure": {"cell": {"a": 10.948}, "sites": [["Rb", "8c", 0.25, 0.25, 0.25], ["Li", "4a", 0, 0, 0], ["Eu", "4b", 0.5, 0.5, 0.5], ["Br", "24e", 0.2429, 0, 0]], "relaxed_in": "r²SCAN+rVV10", "before_relaxation": {"source": "a guess, made by putting other elements into another crystal's structure, and relaxing or resizing it with learned potentials", "space_group": "Fm-3m", "cell": {"a": 11.041}, "sites": [["Rb", "8c", 0.25, 0.25, 0.25], ["Li", "4a", 0, 0, 0], ["Eu", "4b", 0.5, 0.5, 0.5], ["Br", "24e", 0.2432, 0, 0]]}}, "notes_on_the_results": {"notes": ["Through its 6 Br, Li shares corners with 6 Eu. Through its 6 Br, Eu shares corners with 6 Li. That count leaves out Rb.", "The formation energy is relative to bcc Rb, bcc Li, distorted bcc Eu (antiferromagnetic in r²SCAN+rVV10) and solid Br₂.", "The relaxed crystal is itself among the listed phases, one built by analogy with a form of Rb₂LiYBr₆.", "Its Eu has a moment of about 6 μB, which marks it as trivalent, or nearly so. The real trivalent ion has no moment in its ground state, since its orbital moment, which is left out here, cancels its spin. r²SCAN+rVV10 also puts its one empty majority-spin 4f level at or just above the Fermi level, which closes any real gap or makes it far too narrow.", "The magnetic order is undecided, since the lowest states are too close to rank with confidence. The spins lie 7.7 Å or more apart and hardly couple, so they would be paramagnetic at all but the lowest temperatures.", "The starting structure's symmetry leaves electrons in a partly filled degenerate level, so strains that split it were tried too, and led to this state.", "Spin–orbit coupling, which the search of orders leaves out, splits an f shell's levels by itself, so the real crystal may gain nothing by distorting.", "A distortion to a lower symmetry strains the crystal by up to 1.6% and shifts atoms by up to 0.02 Å, which is averaged out in the structure that is given."], "on_the_method": {"known_error": "On compounds with a large volume per atom in our tests, it missed measured formation enthalpies by 0.06 eV per atom and volumes by 1.7% on average. Its competing phases and elements may have used any of our builds. Put on one zero, their energies agreed within 0.13 meV per atom in nine of ten, but about one magnetic run in fifty ended in another state."}}, "run_times": {"relaxation_and_ground_state": ["The learned potential PET-OMat, first guess at the structure, which DFT may not use (10 atoms): 12 s on 4 vCPUs (AMD EPYC).", "r²SCAN+rVV10 single point, 5 runs (10 atoms, spin-polarised): from 28 s to 39 s (both of those: 4×4×4 k-mesh, light settings) on 4 vCPUs (Intel Xeon), summing to 2.8 min.", "r²SCAN+rVV10 single point, 2 runs (20 atoms, 32 k-points, spin-polarised, light settings): 25 to 42 s each on 16 vCPUs (Intel Xeon).", "r²SCAN+rVV10 relaxation, 4 runs (spin-polarised): from 34 s (10 atoms, 7×7×7 k-mesh, 2 steps) to 1.8 min (20 atoms, 64 k-points, 5 steps) on 16 vCPUs (Intel Xeon), summing to 4.3 min.", "r²SCAN+rVV10 single point, 2 runs (10 atoms, 4×4×4 k-mesh, spin-polarised, light settings): 14 to 17 s each on 4 vCPUs (Intel Xeon).", "r²SCAN+rVV10 single point, 3 runs (20 atoms, spin-polarised): from 11 s (32 k-points, light settings) to 32 s (64 k-points) on 16 vCPUs (Intel Xeon), summing to 58 s.", "r²SCAN+rVV10 relaxation, 2 runs (10 atoms, spin-polarised): 13 s (7×7×7 k-mesh, 2 steps) and 18 s (5×5×5 k-mesh, 5 steps) on 16 vCPUs (Intel Xeon).", "r²SCAN+rVV10 single point with band energies, 2 runs (20 atoms, 64 k-points, spin-polarised): 23 s (bands at 28 k-points) and 25 s (bands at 40 k-points) on 16 vCPUs (Intel Xeon).", "Together these used 2.3 vCPU-hours."]}}